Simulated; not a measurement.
{"material": "amorphous Al₇₀Si₃₀ oxide", "family": "silicate glasses and oxynitrides", "design": {"base": "Al", "second": "Si", "second_percent": 30, "third": null, "third_percent": 0, "fourth": null, "fourth_percent": 0, "nitrogen": 0}, "nominal_atomic_percent": {"Al": 26.42, "O": 62.26, "Si": 11.32}, "method": "The learned potential PET-MAD-S 1.6 cooled 6 melts of about 98 atoms (starting temperature 3600 to 4200 K) at 80 to 92 K/ps, with its pressure corrected to DFT's, to 45% of their starting temperature, and then to 300 K in a few ps. r²SCAN+rVV10 then relaxed each glass's atoms and volume at 0 K. Springs kept the hot anions from pairing. So fast a quench leaves more disorder than a real glass has, and the composition may really crystallise or unmix. VASP then calculated the cells in r²SCAN+rVV10 at one k-point, without spin. A cell counts as relaxed if no force is over 0.15 eV/Å. A learned potential proposes how the ions follow a strain or a field, and directions in which it slides are pinned. That can leave one cell's modulus a fifth too high. The moduli are Voigt's averages, an upper bound. Neighbours are counted within 1.32 times the cation's usual distance to its three nearest anions, and their means are over the cations. The mean bond length averages each kind of bond's median. The formation energy is from the elements' crystals and molecules, whose runs had their own cutoff and k-meshes, with no correction. The electrons' responses are plain r²SCAN's. The spectrum is of independent electrons on a finer mesh, with the empty bands raised by HSE06's shift. Tauc's line is fitted where α is 30,000 to 200,000 per cm, and no gap is given where it ends well below the cells' lowest transitions. The index is at 633 nm, from ε∞ in a finite field, with that spectrum's dispersion.", "check_against_measurements": {"summary": "Against measurements on dense films and bulk glasses of oxides and oxynitrides, this method's mean error, and its root-mean-square error in a change, were: density 1% low and 5% (45 cases); Young's modulus 18% low and 21% (29 cases); index 1% high and 3% (34 cases); dielectric constant κ 3% low and 37% (76 cases); Tauc gap 13% low and 23% (31 cases, and 1 with no value). Over amorphous materials of all sorts, they were 1% high and 2% for 50 bond lengths, and 1% high and 13% for 53 coordination numbers. No formation energy or thermal conductivity was compared.", "properties": {"density": {"bar": "met", "least_change_taken_as_resolved": "12%"}, "Young's modulus": {"bar": "missed, with an error in a change of 21% (23% among films), against a bar of 11% and 64% for predicting no change", "least_change_taken_as_resolved": "26%"}, "refractive index": {"bar": "missed, with an error in a change of 4.1% among films, against a bar of 3.5% and 19% for predicting no change", "least_change_taken_as_resolved": "7%"}, "dielectric constant κ": {"bar": "missed, with an error in a change of 37% (45% among films), against a bar of 15% and 90% for predicting no change", "least_change_taken_as_resolved": "57%"}, "Tauc gap": {"bar": "missed, with an error in a change of 23%, against a bar of 9% and 39% for predicting no change", "least_change_taken_as_resolved": "26%"}, "mean bond length": {"bar": "missed, with an error in a change of 2.7% among films, against a bar of 2% and 22% for predicting no change", "least_change_taken_as_resolved": "4%"}, "mean coordination number": {"bar": "missed, with an error in a change of 13% (15% among films), against a bar of 10% and 69% for predicting no change", "least_change_taken_as_resolved": "17%"}}}, "density_g_per_cm3": {"mean": 2.934, "standard_error": 0.033, "cells": 6}, "youngs_modulus_gpa": {"mean": 117.253, "standard_error": 6.2, "cells": 4}, "refractive_index": {"mean": 1.633, "standard_error": 0.006, "cells": 4}, "static_dielectric_constant": {"mean": 9.237, "standard_error": 0.711, "cells": 4}, "tauc_gap_ev": {"mean": 5.918, "standard_error": 0.08, "cells": 4}, "mean_coordination": {"mean": 4.435, "standard_error": 0.042, "cells": 6}, "mean_bond_length_angstrom": {"mean": 1.761, "standard_error": 0.004, "cells": 6}, "formation_energy_ev_per_atom": {"mean": -3.106, "standard_error": 0.003, "cells": 6}, "reuss_lower_bound_on_youngs_modulus_gpa": 99.678, "neighbours": {"Al": {"O": {"number": 4.596, "median_distance_angstrom": 1.812}}, "O": {"Al": {"number": 1.948, "median_distance_angstrom": 1.812}, "Si": {"number": 0.739, "median_distance_angstrom": 1.628}}, "Si": {"O": {"number": 4.06, "median_distance_angstrom": 1.628}}}, "spectrum": {"note": "Near and below the gap it includes the defect states that so fast a quench leaves.", "photon_energy_ev": [4.9, 5.4, 5.9, 6.4, 6.9, 7.4, 7.9, 8.4, 8.9], "epsilon_2": [0.0, 0.005, 0.02, 0.057, 0.144, 0.301, 0.458, 0.677, 0.868]}, "notes_on_the_results": {"remarks": ["Cell 3 gave no elastic constants. They came out unstable, which this method's noise can cause.", "Cell 4 gave no elastic constants. They came out unstable, which this method's noise can cause.", "HSE06's highest filled and lowest empty levels at Γ, which may be a defect's, lie 5.00, 5.85, 5.60, 5.35 eV apart in the cells. It puts the six levels on each side of the gap 1.15 eV further apart, on average, than r²SCAN does.", "Tauc's line is fitted to the cells' mean r²SCAN spectrum of independent electrons, raised by that much, where α is 30,000 to 200,000 cm⁻¹. α first reaches 10,000 cm⁻¹ at 6.40 eV and 100,000 cm⁻¹ at 7.95 eV.", "The cells' own indices are 1.629, 1.632, 1.623, 1.650, and those cells' mean density is 2.979 g/cm³."]}, "run_times": ["melt and quench on the learned potential PET-MAD-S 1.6, 6 runs (98 to 101 atoms): 2,888 to 6,019 s each on 4 vCPUs (AMD EPYC, Intel Xeon).", "r²SCAN+rVV10 relaxation in VASP, 6 runs (98 to 101 atoms): 155 to 339 s each on 16 vCPUs (AMD EPYC, Intel Xeon).", "r²SCAN response to a field in VASP, 4 runs (98 atoms): 350 to 957 s each on 16 vCPUs (AMD EPYC, Intel Xeon).", "r²SCAN+rVV10 force constants in VASP, 4 runs (98 atoms): 333 to 620 s each on 16 vCPUs (AMD EPYC, Intel Xeon).", "r²SCAN+rVV10 elastic constants in VASP, 4 runs (98 to 101 atoms): 574 to 750 s each on 16 vCPUs (AMD EPYC, Intel Xeon).", "HSE06 levels in VASP, 4 runs (98 atoms): 84 to 164 s each on 16 vCPUs (AMD EPYC, Intel Xeon).", "r²SCAN optical spectrum in VASP, 4 runs (98 atoms): 275 to 672 s each on 16 vCPUs (AMD EPYC, Intel Xeon).", "r²SCAN+rVV10 elastic constants in VASP, with no result, 2 runs: 667 to 821 s each on 16 vCPUs (AMD EPYC)."]}